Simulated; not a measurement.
{"subject": "SnO₂ with Se on 1.04% of the O sites (5.7×10²⁰ cm⁻³)", "series": ["Dopants on 1.04% of the O sites of SnO₂ (5.7×10²⁰ cm⁻³)", "Se on O in SnO₂"], "host": {"name": "SnO₂", "space_group": "P4_2/mnm", "conventional_vectors_ang": {"a": [4.759, 0.0, 0.0], "b": [0.0, 4.759, 0.0], "c": [0.0, 0.0, 3.201]}, "about": "Its lattice was relaxed beforehand in our DFT code, with r²SCAN.", "conduction_edge_at": "Γ", "valence_edge_at": "Γ"}, "cell": {"about": "One neutral dopant in a periodic cell with the undoped lattice, so the dopants form an ordered array, all of them substitutional, with no pairs, clusters or compensating defects. It doesn't show whether so much can be dissolved, or how much of it would be active in a real sample. In particular, one neutral dopant can't form a negative DX centre by taking another's electron.", "formula": "Sn48O95Se", "nearest_dopants_apart_ang": 13.5, "vectors_ang": [[-9.519, 9.519, 0.0], [-9.519, -9.519, 0.0], [9.519, 0.0, 9.603]]}, "structure": {"method": "r²SCAN in VASP 6.6.1 (our patched build), on a k-mesh of 3×3×3, through Γ, with our own optimiser. PBEsol first relaxed 6 starts with no symmetry in a cell of 72 atoms: the dopant on its site, with its neighbours moved out or in, with a bond broken in either of two ways, and shaken. r²SCAN then relaxed the lowest few there, each with the symmetry that it nearly had, and the best once more with no symmetry and a bond stretched. The lowest, and up to three others that might be lower at this concentration, were then relaxed in this cell. A form with less symmetry is taken only if it's lower by about 0.03 eV. In r²SCAN, a dopant whose valence differs from the replaced atom's began with a moment, and unless one is given lost it, or was lower without it. A hybrid's own relaxation, which wasn't run, might trap a carrier that this leaves free.", "site": "O site, beside 3 Sn", "point_group": "m", "keeps_the_site's_symmetry": false, "dopant's_move_ang": 0.59, "bonds_ang": ["Sn 2.376", "Sn 2.428", "Sn 2.428"], "the_replaced_atom's_bonds_ang": ["Sn 2.058", "Sn 2.067", "Sn 2.067"], "atoms_near_the_dopant_ang": ["Se 0.000 0.000 0.000", "Sn -1.110 -2.101 0.000", "Sn 1.565 0.705 1.717", "Sn 1.565 0.705 -1.717", "O 0.103 2.245 1.663", "O 0.103 2.245 -1.663", "O -2.044 -1.024 -1.631", "O -2.044 -1.024 1.631", "O 2.439 1.529 0.000", "O -2.463 1.571 0.000", "Sn -0.932 2.993 0.000", "O -0.085 -2.800 -1.637", "O -0.085 -2.800 1.637", "O 0.499 -0.303 3.231", "O 0.499 -0.303 -3.231", "O 2.913 -0.839 1.616", "O 2.913 -0.839 -1.616", "Sn -3.344 0.573 -1.601", "Sn -3.344 0.573 1.601", "Sn -0.970 -1.776 -3.205", "Sn -0.970 -1.776 3.205", "O 2.317 -3.208 0.000"], "other_forms": [{"energy_over_it_eV": 0.18, "site": "O site, beside 3 Sn", "point_group": "mm2", "keeps_the_site's_symmetry": true, "dopant's_move_ang": 0.09, "bonds_ang": ["Sn 2.344", "Sn 2.387", "Sn 2.387"]}], "notes": ["Another site or form lies close, and the other methods might prefer it."]}, "lattice_strain": {"method": "r²SCAN in VASP 6.6.1 (our patched build): the doped cell's stress, less the undoped cell's and corrected for the plane waves' cutoff and the forces left on its atoms, over the host's stiffness. This is the strain that would free the cell, to first order, averaged over the dopant's orientations. It includes the free carriers' own effect. The bands below are at the undoped lattice, and the gap's further change is the undoped host's under this strain, in r²SCAN.", "known_error": "Against measured lattices, for 17 dopants in Si, Ge, diamond, GaAs, GaSb and two oxides, the median error in the strain over the dopants' density was 0.25 Å³, or 9%, with every sign right, which passed our check. In those oxides, Nb's in SrTiO₃ was 1% too large, and Sn's in In₂O₃ 37% too small. It has no layered host.", "mean_linear_strain_percent": 0.326, "by_axis_percent": {"across c": 0.381, "along c": 0.216}, "linear_strain_over_the_dopants'_density_ang3": 5.67, "gap's_further_change_eV": -0.109}, "bands": {"method": "Each method is a self-consistent run in VASP 6.6.1 (our patched build) on the structure above, with a Gaussian smearing of 0.08 eV and no spin–orbit coupling. Our own script unfolds its orbitals by projecting them on the host's Bloch states. A doped cell's band edge is where most of the weight of the host's edge state has gone, so the dopant's own states may lie in the gap beyond it. Where the dopant splits degenerate states, an edge or valley is the mean of those that fold onto one k-point of the cell. Changes are from the same cell with no dopant, and an edge's own shift is against the mean potential at the cores of the host's atoms beyond the dopant's neighbours. A share on an atom is that of the weight within all the atoms' spheres. Carriers count as free where over half of their orbital (or 35%, if that gives a whole number of them) lies on the host's few states nearest the edge, or nearly all on its nearest dozen, and the edge itself holds some. Two filled orbitals that share one such state evenly count as one. The plane waves reach 430 eV, with the PAW files O_GW, Se_GW and Sn_d. The array folds host states near the conduction edge onto each other, and the dopant's self-consistent potential mixes them. The scattering potential is the root-mean-square matrix element between those that first become nearly level, about 1.07 eV from the edge and 0.57 Å⁻¹ apart, times the cell's volume. Where a second band is nearly level at the same wavevector, the mean includes the element with it too, which may be zero by symmetry. In the Born approximation the rate of scattering between them goes as its square. It isn't a mobility, and says nothing of scattering between other states. It's left out where the dopant mixes them strongly with further levels. Levels are from the doped cell's valence edge, and their ranges are over the k-points that were run. The dopant's own are the states with over a quarter of their weight on it, within the energies that were looked at.", "known_error": "For 11 isovalent dopants in tetrahedral hosts and In₂O₃, HSE06's change of gap, with the lattice free, always had the measured sign, and a median error of 0.02 eV, or 18% (15 to 34% in the meta-GGAs). It missed our check on the differences between one host's dopants. In our tests on F in ZnO and Al in Si, a cutoff of 620 eV with finer grids moved the meta-GGAs' change of gap, Fermi level and mass by at most 1%. For Al in 54 atoms of Si, a finer k-mesh moved HSE06's by 3%, 1% and under 1%. The array's shape matters. For 147 dopants in two shapes of cell, scaled to one concentration, r²SCAN's change of gap differed by a median of 0.012 eV (28% of it), and for one in ten by over 0.04 eV, or more than its own size.", "r²SCAN, a meta-GGA": {"k_mesh": "3×3×3, through Γ", "spin": "It was run without spin.", "outcome": "It gives no free carriers.", "undoped_gap_eV": 1.787, "gap_change_eV": 0.099, "conduction_edge": {"shift_eV": 0.061, "weight_kept_percent": 98, "on_the_dopant_percent": 1.2}, "valence_edge": {"shift_eV": -0.038, "weight_kept_percent": 91, "on_the_dopant_percent": 0.8}, "gap_between_the_cell's_filled_and_empty_bands_at_the_k_points_run_eV": 1.25, "conduction_band_at_the_level_that_one_electron_for_each_dopant_would_reach": {"slope_over_the_undoped_band's": 0.99, "with_only_the_seven_nearest_put_down_to_the_array": 0.99, "with_the_array's_own_slowing": 0.99, "weight_kept_percent": 98, "on_the_dopant_percent": 1.0, "mostly_in_its_shell": "p", "on_the_replaced_atom_when_undoped_percent": 0.5}, "scattering_potential_for_electrons_eV_ang3": 38.0, "impurity_bands_in_the_gap": [{"mean_eV": 0.17, "range_eV": [0.12, 0.23], "filled_percent": 100, "on_the_dopant_percent": 23, "on_its_neighbours_percent": 9, "can_hold_electrons": 4}, {"mean_eV": 0.63, "range_eV": [0.62, 0.64], "filled_percent": 100, "on_the_dopant_percent": 45, "on_its_neighbours_percent": 5, "can_hold_electrons": 2}], "dopant's_own_levels": [{"shell": "p", "lies": "in the gap", "mean_eV": 0.63, "range_eV": [0.62, 0.64], "filled_percent": 100, "on_the_dopant_percent": 45}], "energies_looked_at_eV": [-1.2, 5.4], "notes": ["The cell's own gap is narrower than that between these edges, since other states lie between them."]}, "TASK, a meta-GGA made for band gaps": {"k_mesh": "3×3×3, through Γ", "spin": "It was run without spin.", "outcome": "It gives no free carriers.", "undoped_gap_eV": 2.654, "gap_change_eV": 0.088, "conduction_edge": {"shift_eV": 0.051, "weight_kept_percent": 98, "on_the_dopant_percent": 0.9}, "valence_edge": {"shift_eV": -0.037, "weight_kept_percent": 92, "on_the_dopant_percent": 0.8}, "gap_between_the_cell's_filled_and_empty_bands_at_the_k_points_run_eV": 2.028, "conduction_band_at_the_level_that_one_electron_for_each_dopant_would_reach": {"slope_over_the_undoped_band's": 0.99, "with_only_the_seven_nearest_put_down_to_the_array": 0.99, "with_the_array's_own_slowing": 0.99, "weight_kept_percent": 98, "on_the_dopant_percent": 0.9, "mostly_in_its_shell": "p", "on_the_replaced_atom_when_undoped_percent": 0.5}, "scattering_potential_for_electrons_eV_ang3": 40.0, "impurity_bands_in_the_gap": [{"mean_eV": 0.25, "range_eV": [0.21, 0.3], "filled_percent": 100, "on_the_dopant_percent": 24, "on_its_neighbours_percent": 9, "can_hold_electrons": 4}, {"mean_eV": 0.7, "range_eV": [0.7, 0.71], "filled_percent": 100, "on_the_dopant_percent": 47, "on_its_neighbours_percent": 5, "can_hold_electrons": 2}], "dopant's_own_levels": [{"shell": "p", "lies": "in the gap", "mean_eV": 0.28, "range_eV": [0.27, 0.3], "filled_percent": 100, "on_the_dopant_percent": 26}, {"shell": "p", "lies": "in the gap", "mean_eV": 0.7, "range_eV": [0.7, 0.71], "filled_percent": 100, "on_the_dopant_percent": 47}], "energies_looked_at_eV": [-1.2, 6.2], "notes": ["The cell's own gap is narrower than that between these edges, since other states lie between them."]}, "LAK, a meta-GGA made for gaps and bonding": {"k_mesh": "3×3×3, through Γ", "spin": "It was run without spin.", "outcome": "It gives no free carriers.", "undoped_gap_eV": 2.185, "gap_change_eV": 0.099, "conduction_edge": {"shift_eV": 0.06, "weight_kept_percent": 98, "on_the_dopant_percent": 0.9}, "valence_edge": {"shift_eV": -0.039, "weight_kept_percent": 91, "on_the_dopant_percent": 0.8}, "gap_between_the_cell's_filled_and_empty_bands_at_the_k_points_run_eV": 1.638, "conduction_band_at_the_level_that_one_electron_for_each_dopant_would_reach": {"slope_over_the_undoped_band's": 0.99, "with_only_the_seven_nearest_put_down_to_the_array": 0.99, "with_the_array's_own_slowing": 0.99, "weight_kept_percent": 98, "on_the_dopant_percent": 0.8, "mostly_in_its_shell": "p", "on_the_replaced_atom_when_undoped_percent": 0.4}, "scattering_potential_for_electrons_eV_ang3": 34.0, "impurity_bands_in_the_gap": [{"mean_eV": 0.17, "range_eV": [0.12, 0.23], "filled_percent": 100, "on_the_dopant_percent": 23, "on_its_neighbours_percent": 10, "can_hold_electrons": 4}, {"mean_eV": 0.63, "range_eV": [0.63, 0.65], "filled_percent": 100, "on_the_dopant_percent": 46, "on_its_neighbours_percent": 5, "can_hold_electrons": 2}], "dopant's_own_levels": [{"shell": "p", "lies": "in the gap", "mean_eV": 0.21, "range_eV": [0.2, 0.23], "filled_percent": 100, "on_the_dopant_percent": 25}, {"shell": "p", "lies": "in the gap", "mean_eV": 0.63, "range_eV": [0.63, 0.65], "filled_percent": 100, "on_the_dopant_percent": 46}], "energies_looked_at_eV": [-1.2, 5.8], "notes": ["The cell's own gap is narrower than that between these edges, since other states lie between them."]}, "no_result": {"HSE06": "It wasn't run in this cell."}, "agreement": "The methods agree on the number of free carriers. At the undoped lattice the gap widens in r²SCAN, TASK and LAK."}, "run_times": ["PBEsol relaxation of a doped cell in VASP, 6 runs (72 atoms): 470 to 884 s each on 8 vCPUs (AMD EPYC).", "r²SCAN relaxation of a doped cell in VASP, 5 runs (72 to 144 atoms): 839 to 9,198 s each on 32 vCPUs (AMD EPYC, Intel Xeon).", "r²SCAN bands of the doped cell in VASP (144 atoms): 2,465 s on 32 vCPUs (AMD EPYC).", "r²SCAN bands of the undoped cell in VASP (144 atoms): 1,412 s on 32 vCPUs (AMD EPYC).", "TASK bands of the doped cell in VASP (144 atoms): 7,257 s on 32 vCPUs (Intel Xeon).", "TASK bands of the undoped cell in VASP (144 atoms): 2,735 s on 32 vCPUs (Intel Xeon).", "LAK bands of the doped cell in VASP (144 atoms): 1,606 s on 32 vCPUs (AMD EPYC).", "LAK bands of the undoped cell in VASP (144 atoms): 1,776 s on 32 vCPUs (Intel Xeon).", "r²SCAN stress of the doped cell in VASP (144 atoms): 3,783 s on 32 vCPUs (Intel Xeon).", "r²SCAN stress of the undoped cell in VASP (144 atoms): 2,495 s on 32 vCPUs (Intel Xeon)."]}